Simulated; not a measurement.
{"material": "I4/mmm La₂BiO₂(101) on I4/mcm W₂B(001)", "family": "joints between two conductors", "design": {"substrate": "W2B", "film": "La2BiO2", "fit": 1}, "method": "One abrupt interface between two stoichiometric slabs in vacuum, at 0 K, with the film strained to the substrate. Indices are on the axes of each space group's standard setting. Each crystal was relaxed beforehand in r²SCAN+rVV10 in VASP. The learned potential PET-MAD ranked its faces and endings, and with D3 chose the arrangement, and but for magnetic metals and some other magnets set the film's thinning and inner displacements and each slab's far face, which DFT holds as they are. r²SCAN+rVV10 in our DFT code (PAW, 480 eV, dipole correction) relaxed up to 6 Å on each side of the interface, and the same atoms of each slab alone, for up to three pairs of endings. The values are those of the pair with the highest work of separation less the cost of its two cuts, which is the potential's less what the bare slabs gain in DFT.", "check_against_measurements": {"summary": "The works were compared with published values for 30 pairs. The 6 pairs of solid elements, whose values rest on estimated surface energies, were 0.27 J/m² off (root mean square), but the 24 of a metal on a carbide, nitride or boride, mostly measured as liquid drops and then raised by 28% (the median by which the solid metals' calculated surface energies exceed their liquids' measured surface tensions), were 1.3 J/m² too high on average, and their differences hardly beat predicting none (1.15 against 1.26 J/m²). The work functions of 41 faces, nearly all of elements, were 0.31 eV off, and 0.11 eV too low on average. Works between other compounds, and the distance, are unchecked. About a fifth of the library was added after this comparison: most of its magnets, ordered alloys and semimetals, every crystal of over 24 atoms, and those with Pr, Nd or a noble gas.", "properties": {"work of separation": {"bar": "missed, with an error in a change of 1.18 J/m², against a bar of 0.45 and 1.44 for predicting no change", "least_change_taken_as_resolved": "1.45 J/m²"}, "contact potential": {"bar": "missed, with an error in a change of 0.41 eV, against a bar of 0.30 and 0.82 for predicting no change", "least_change_taken_as_resolved": "0.45 eV"}}}, "warnings": ["Nothing tests how far the two crystals would react in time, or whether this interface could be grown. Other faces, endings or oxygen contents can give very different values."], "substrate": {"formula": "W2B", "space_group": "I4/mcm", "lattice_lengths_A": [5.542, 5.542, 4.753], "face": "(001)", "cells_in_the_ending": 1, "outer_planes_before_relaxing": "W₄, B₂ at 1.2 Å, W₄ at 2.4 Å", "on_the_relaxed_bare_face": "each element's outermost atom lies at a depth of 0.0 Å for W and 0.8 Å for B", "bare_work_function_eV": 5.15}, "film": {"formula": "La2BiO2", "space_group": "I4/mmm", "lattice_lengths_A": [4.058, 4.058, 14.129], "face": "(101)", "cells_in_the_ending": 1, "outer_planes_before_relaxing": "Bi, O at 1.0 Å, La at 1.3 Å, La at 2.6 Å", "on_the_relaxed_bare_face": "each element's outermost atom lies at a depth of 0.0 Å for Bi, 0.1 Å for O and 0.3 Å for La", "note": "The lattice lengths are the unstrained crystal's, and the bare levels the strained film's.", "bare_work_function_eV": 3.26}, "fit": "3 cells of La₂BiO₂(101) on 3 of W₂B(001), with [1-1-1] along [1-10], in 92.1 Å² and 135 atoms; the film is strained by +4.3% and −1.3% in the plane and −1.5% along its normal", "values": {"work_of_separation_J_per_m2": 2.32, "shortest_distance_across_A": 1.96, "contact_potential_eV": -1.89}, "standard_errors": {}, "definitions": {"work_of_separation_J_per_m2": "The energy to part the interface into two relaxed slabs, with the film still strained.", "shortest_distance_across_A": "The shortest distance between an atom of the substrate and one of the film.", "contact_potential_eV": "The film's work function less the substrate's, on the bare faces that join."}, "search": ["the learned potential PET-MAD, with D3's dispersion, relaxed 64 placings of 6 pairs of endings, and has a work of separation of 2.41 J/m² for this one", "W₂B ends, before relaxing and in one cell of its face, in W₄, B₂ at 1.2 Å, W₄ at 2.4 Å", "La₂BiO₂ ends, before relaxing and in one cell of its face, in Bi, O at 1.0 Å, La at 1.3 Å, La at 2.6 Å"], "other_endings": ["in the same DFT with La₂BiO₂ ending in O, La at 0.3 Å, La at 1.6 Å, O at 2.0 Å, which ranks 0.53 J/m² behind: contact potential −3.47 eV and work of separation 1.79 J/m², with a bare work function of 1.68 eV for La₂BiO₂ and O–W nearest across (its joined cell's furthest atom, of O, moved 1.15 Å; less sure, for the start of a reaction or of mixing)", "in the same DFT with W₂B ending in B, W₄ at 1.2 Å, B₂ at 2.4 Å (the cut goes through a plane of B₂, and leaves it partly filled, with B), which ranks 0.59 J/m² behind: contact potential −1.85 eV and work of separation 1.78 J/m², with a bare work function of 5.11 eV for W₂B and Bi–B nearest across (its joined cell's furthest atom, of Bi, moved 0.96 Å)"], "bonding": "shortest distance across 1.96 Å (O–W, the film's atom first); contacts within 1.17 times their covalent radii and 0.7 Å of both atoms' shortest: O–W 3.3 per nm² at 1.96–2.01 Å, Bi–W 11.9 per nm² at 2.74–3.01 Å, La–W 4.3 per nm² at 3.26–3.52 Å", "structure": {"cell_A": [[5.542, 5.542, 0.0], [-11.084, 5.542, 0.0], [0.0, 0.0, 35.84]], "symbols": "B B W W W W B B W W W W B B W W W W B B W W W W B B W W W W B B W W W W B B W W W W B B W W W W B B W W W W B B W W W W B B W W W W B B W W W W B B W W W W B B W W W W B B W W W W O La La O Bi O La La O Bi O La La O Bi O La La O Bi O La La O Bi O La La O Bi O La La O Bi O La La O Bi O La La O Bi", "substrate_atoms": 90, "positions_from_the_learned_potential_A": [[-2.77, 8.31, 6.74], [-5.54, 5.54, 6.74], [-3.72, 6.49, 7.46], [-7.36, 4.59, 7.45], [-0.95, 7.36, 7.46], [-4.59, 9.26, 7.46], [-5.54, 5.54, 8.66], [-2.77, 8.31, 8.66], [-6.49, 3.72, 9.81], [-4.59, 7.36, 9.81], [-3.72, 10.13, 9.81], [-1.82, 6.49, 9.81], [-2.77, 8.31, 11.04], [-5.54, 5.54, 11.04], [-3.7, 6.47, 12.18], [-7.39, 4.62, 12.18], [-0.94, 7.38, 12.18], [-4.61, 9.25, 12.18], [-5.55, 5.55, 13.34], [-2.77, 8.32, 13.35], [-6.47, 3.71, 14.51], [-4.6, 7.38, 14.53], [-3.72, 10.17, 14.54], [-1.81, 6.48, 14.56], [-2.73, 8.31, 15.63], [-5.51, 5.55, 15.68], [-3.67, 6.55, 16.82], [-7.33, 4.58, 16.76], [-1.15, 7.53, 17.2], [-4.5, 9.18, 16.82], [-8.31, 8.31, 6.74], [-11.08, 5.54, 6.74], [-9.26, 6.49, 7.46], [3.73, 4.59, 7.45], [-6.5, 7.36, 7.46], [0.96, 3.72, 7.46], [-5.54, 11.08, 8.66], [-8.31, 8.31, 8.66], [-6.49, 9.26, 9.81], [0.95, 1.82, 9.81], [1.82, 4.59, 9.81], [-7.36, 6.49, 9.81], [-8.31, 8.31, 11.04], [-5.54, 11.08, 11.04], [-9.26, 6.49, 12.2], [3.7, 4.61, 12.19], [-6.48, 7.38, 12.18], [0.94, 3.7, 12.2], [0.0, 0.01, 13.33], [2.77, 2.78, 13.34], [-6.49, 9.26, 14.58], [0.96, 1.83, 14.67], [1.81, 4.55, 14.62], [-7.39, 6.52, 14.57], [2.65, 2.75, 16.02], [-11.01, 5.53, 15.91], [-9.2, 6.37, 17.26], [3.69, 4.65, 16.83], [-6.54, 7.33, 16.88], [0.73, 3.96, 17.3], [-2.77, 2.77, 6.74], [0.0, 5.54, 6.74], [1.82, 6.49, 7.46], [-1.81, 4.59, 7.45], [-0.95, 1.82, 7.46], [-4.59, 3.72, 7.46], [0.0, 5.54, 8.66], [-2.77, 2.77, 8.66], [-0.95, 3.72, 9.81], [0.95, 7.36, 9.81], [-3.72, 4.59, 9.81], [-1.82, 0.95, 9.81], [-2.77, 2.77, 11.04], [0.0, 5.54, 11.04], [1.84, 6.47, 12.2], [-1.84, 4.6, 12.19], [-0.93, 1.84, 12.2], [-4.61, 3.7, 12.18], [0.01, 5.53, 13.31], [-2.77, 2.76, 13.39], [-0.91, 3.71, 14.56], [0.91, 7.33, 14.57], [-3.71, 4.6, 14.53], [-1.81, 0.91, 14.55], [-2.78, 2.73, 15.65], [-0.07, 5.62, 15.89], [1.81, 6.46, 16.85], [-1.87, 4.54, 16.8], [-0.94, 1.81, 16.82], [-4.59, 3.68, 16.81], [-6.85, 9.36, 29.1], [4.21, 6.12, 28.69], [2.67, 3.01, 27.47], [-6.48, 7.21, 27.18], [-9.87, 5.3, 26.63], [3.19, 3.26, 25.25], [-5.96, 7.47, 24.81], [1.5, 2.43, 23.77], [-7.65, 6.61, 23.38], [-5.48, 10.06, 22.39], [1.89, 2.64, 21.45], [-7.33, 6.81, 21.06], [0.17, 1.73, 20.03], [-9.06, 6.21, 19.2], [-6.33, 9.23, 19.15], [-3.16, 1.97, 29.1], [-3.18, 4.27, 28.69], [0.82, 6.7, 27.47], [2.75, 5.37, 27.18], [-0.63, 3.45, 26.63], [1.34, 6.95, 25.25], [3.28, 5.62, 24.81], [-0.3, 6.08, 23.7], [1.65, 4.78, 23.33], [-1.89, 2.83, 22.47], [0.2, 6.27, 21.35], [2.1, 4.93, 20.94], [-1.45, 5.41, 19.86], [0.61, 4.02, 19.26], [-2.86, 2.59, 18.9], [-5.01, 5.66, 29.1], [-5.03, 7.96, 28.69], [-6.57, 4.86, 27.47], [-4.64, 3.52, 27.18], [-2.48, 7.15, 26.63], [-6.05, 5.1, 25.25], [-4.11, 3.77, 24.81], [-7.72, 4.24, 23.72], [-5.75, 2.9, 23.34], [-3.8, 6.64, 22.22], [-7.24, 4.45, 21.39], [-5.32, 3.07, 21.04], [-3.11, 9.15, 19.69], [-1.26, 7.62, 19.18], [-5.35, 5.55, 18.83]], "relaxed_positions_A": [[-2.77, 8.31, 6.74], [-5.54, 5.54, 6.74], [-3.72, 6.49, 7.46], [-7.36, 4.59, 7.45], [-0.95, 7.36, 7.46], [-4.59, 9.26, 7.46], [-5.54, 5.54, 8.66], [-2.77, 8.31, 8.66], [-6.49, 3.72, 9.81], [-4.59, 7.36, 9.81], [-3.72, 10.13, 9.81], [-1.82, 6.49, 9.81], [-2.77, 8.31, 11.04], [-5.54, 5.54, 11.04], [-3.7, 6.48, 12.19], [-7.38, 4.6, 12.19], [-0.95, 7.38, 12.2], [-4.6, 9.24, 12.2], [-5.55, 5.55, 13.38], [-2.78, 8.31, 13.44], [-6.45, 3.71, 14.55], [-4.6, 7.37, 14.57], [-3.72, 10.17, 14.56], [-1.78, 6.48, 14.6], [-2.73, 8.31, 15.61], [-5.52, 5.54, 15.72], [-3.7, 6.52, 16.88], [-7.36, 4.63, 16.8], [-1.3, 7.63, 17.3], [-4.41, 9.18, 16.89], [-8.31, 8.31, 6.74], [-11.08, 5.54, 6.74], [-9.26, 6.49, 7.46], [3.73, 4.59, 7.45], [-6.5, 7.36, 7.46], [0.96, 3.72, 7.46], [-5.54, 11.08, 8.66], [-8.31, 8.31, 8.66], [-6.49, 9.26, 9.81], [0.95, 1.82, 9.81], [1.82, 4.59, 9.81], [-7.36, 6.49, 9.81], [-8.31, 8.31, 11.04], [-5.54, 11.08, 11.04], [-9.26, 6.49, 12.21], [3.7, 4.6, 12.2], [-6.48, 7.38, 12.2], [0.94, 3.7, 12.2], [-0.01, 0.01, 13.36], [2.77, 2.77, 13.38], [-6.48, 9.26, 14.59], [0.97, 1.82, 14.68], [1.82, 4.52, 14.62], [-7.4, 6.5, 14.59], [2.66, 2.7, 16.04], [-11.0, 5.52, 15.94], [-9.27, 6.37, 17.27], [3.67, 4.61, 16.82], [-6.45, 7.36, 16.87], [0.71, 4.04, 17.35], [-2.77, 2.77, 6.74], [0.0, 5.54, 6.74], [1.82, 6.49, 7.46], [-1.81, 4.59, 7.45], [-0.95, 1.82, 7.46], [-4.59, 3.72, 7.46], [0.0, 5.54, 8.66], [-2.77, 2.77, 8.66], [-0.95, 3.72, 9.81], [0.95, 7.36, 9.81], [-3.72, 4.59, 9.81], [-1.82, 0.95, 9.81], [-2.77, 2.77, 11.04], [0.0, 5.54, 11.04], [1.84, 6.48, 12.2], [-1.84, 4.6, 12.2], [-0.94, 1.84, 12.2], [-4.6, 3.7, 12.2], [0.01, 5.52, 13.36], [-2.76, 2.75, 13.44], [-0.91, 3.7, 14.57], [0.9, 7.32, 14.59], [-3.7, 4.61, 14.57], [-1.81, 0.89, 14.57], [-2.78, 2.74, 15.65], [-0.02, 5.59, 15.85], [1.85, 6.49, 16.87], [-1.84, 4.55, 16.82], [-0.92, 1.87, 16.82], [-4.6, 3.67, 16.84], [-6.84, 9.4, 29.22], [4.22, 6.17, 28.81], [2.69, 3.06, 27.58], [-6.46, 7.26, 27.3], [-9.85, 5.35, 26.75], [3.21, 3.31, 25.37], [-5.94, 7.52, 24.93], [1.5, 2.45, 23.88], [-7.63, 6.64, 23.5], [-5.46, 10.26, 22.58], [1.94, 2.65, 21.53], [-7.25, 6.84, 21.2], [0.19, 1.74, 20.13], [-9.04, 6.27, 19.21], [-6.32, 9.28, 19.17], [-3.14, 2.02, 29.22], [-3.16, 4.32, 28.81], [0.84, 6.75, 27.58], [2.77, 5.41, 27.3], [-0.61, 3.5, 26.75], [1.36, 7.0, 25.37], [3.29, 5.67, 24.93], [-0.3, 6.1, 23.82], [1.66, 4.82, 23.43], [-1.82, 2.91, 22.64], [0.22, 6.31, 21.44], [2.13, 4.95, 21.08], [-1.44, 5.45, 19.98], [0.62, 4.04, 19.33], [-2.83, 2.64, 18.93], [-4.99, 5.71, 29.22], [-5.01, 8.01, 28.81], [-6.55, 4.9, 27.58], [-4.62, 3.57, 27.3], [-2.46, 7.2, 26.75], [-6.03, 5.15, 25.37], [-4.09, 3.82, 24.93], [-7.73, 4.25, 23.86], [-5.75, 2.93, 23.46], [-3.7, 6.56, 22.42], [-7.25, 4.46, 21.53], [-5.26, 3.13, 21.19], [-3.15, 9.14, 19.89], [-1.26, 7.7, 19.31], [-5.4, 5.53, 18.86]], "largest_force_eV_per_A": 0.044}, "run_times": ["structure search with the learned potential PET-MAD and D3 (135 atoms): 353 s on 16 vCPUs (AMD EPYC).", "r²SCAN+rVV10 relaxation of a slab in our DFT code, 7 runs (45 to 135 atoms): 101 to 700 s each on 16 vCPUs (Intel Xeon).", "r²SCAN+rVV10 single point of a slab in our DFT code, 7 runs (45 to 135 atoms): 72 to 373 s each on 16 vCPUs (Intel Xeon)."]}